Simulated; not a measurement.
{"formula": "BiCuOTe", "space_group": "P4/nmm", "property": "vacancy", "of": {"defect": "Te vacancy", "charge": 0}, "method": {"name": "r²SCAN supercell, relaxed in a fixed cell", "program": "dft", "known_error": "In 25 pure metals the vacancy's energy was 0.3 eV from the measured one on average and up to 1.1 eV off, and five vacancies other than O's in compounds with a gap were 0.2 to 1.1 eV too low; no alloy or metallic compound was checked, and of magnetic compounds only two oxides, whose O vacancies were 0.3 and 0.9 eV too high."}, "notes": ["It is in a supercell of 64 atoms that repeats every 11.4 Å.", "In the compound the chemical potential of Te is at most its element's, and wherever it is lower, the vacancy costs less by as much.", "Only the neutral defect was calculated, though in a crystal with a gap a charged one may cost less.", "The values leave out spin–orbit coupling.", "The remaining notes are on the crystal's structure and ground state.", "r²SCAN puts Cu's and Ag's filled d levels too high, so such a compound's gap is typically 0.6 to 1.1 eV too narrow, and can close."], "caution": "Some of these results are doubtful; see the notes after them.", "values": {"formation_energy_with_its_atom_put_in_its_element_eV": 1.99, "element_as": "trigonal Te (space group P3_121)", "change_of_net_moment_muB": 0.0}, "structure": {"origin_choice": 2, "cell": {"a": 4.026, "c": 9.644}, "sites": [["Bi", "2c", 0.25, 0.25, 0.3741], ["Cu", "2a", 0.75, 0.25, 0], ["O", "2b", 0.75, 0.25, 0.5], ["Te", "2c", 0.25, 0.25, 0.8219]], "relaxed_in": "r²SCAN", "starting_structure": "a calculated one from the Materials Project"}, "ground_state": {"method": "r²SCAN", "program": "dft", "energy_above_hull_meV_per_atom": 24, "magnetic_order": "none"}, "notes_on_the_results": {"notes": ["With no atom moved, it would take 2.77 eV in a run without spin, and perhaps far less with spin.", "Relaxing moves the nearest atoms: 4 Cu by 0.07 to 1.28 Å inwards. The distances that shorten by 0.4 Å or more, to under 3.6 Å, are 2 Cu–Cu from 2.85 to 2.44 Å, 1 Cu–Cu from 4.03 to 2.44 Å, 2 Bi–Cu from 4.13 to 3.46 Å and 2 Bi–Cu from 4.13 to 3.59 Å.", "The crystal's gap in r²SCAN is 0.06 eV, and the vacancy leaves no level deep in it, and no free electrons or holes. Its filled levels lie in the valence band or near it, so any electrons that it frees lie that low, which doesn't rule out a deep donor.", "A learned potential (PET-OMat) gave DFT its first guess. It also pushed the atoms around this vacancy to look for other minima, and the lowest that it reached in that way led DFT to the form that counts. Such a search can miss a still lower one. Also relaxed: the same site from its first guess, 0.24 eV higher (its largest move is Cu's 0.35 Å and its shortest new contact is Cu–Cu at 2.41 Å).", "The remaining notes are on the crystal's structure and ground state.", "Spin–orbit coupling takes the ground state's density of states at the Fermi level from 0.00 to 0.04 per eV per atom."]}, "run_times": {"this_property": ["The learned potential PET-OMat, relaxations of a supercell with a vacancy (63 atoms, 1 defect position): 69 s on 16 vCPUs (AMD EPYC).", "r²SCAN relaxation in a fixed cell, 4 runs (16 k-points): from 50 s (63 atoms, 7 steps) to 1.8 min (63 atoms, 11 steps) on 16 vCPUs (AMD EPYC), summing to 4.8 min.", "r²SCAN single point, 8 runs (63 atoms): from 20 s (16 k-points) to 3.8 min (5×5×5 k-mesh) on 16 vCPUs (AMD EPYC), summing to 10 min.", "r²SCAN single point, 2 runs (8 atoms): 6 s (128 k-points) and 19 s (1,000 k-points) on 4 vCPUs (AMD EPYC).", "Together these used 4.3 vCPU-hours.", "Its runs, timed or not, include those on the perfect crystal, but not any shared ones behind its element's energy."]}}